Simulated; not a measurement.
{"series": "A metal's adatom takes a ligand from the terrace and desorbs (the element that it takes: Cl; the atoms of that element that it already has: 3; its other ligands, which are O atoms: 0; the atoms of that element on the cell's terrace: 6)", "what_changes": "the metal and its face", "about": "These values are gathered from the members' own records, and the series may have further members that aren't given here. A pair of members is compared in the methods that have both. The methods disagree on it if two put it in opposite orders, each by more than any stated margin, and it's otherwise too close to tell if one is within that margin. Signs are counted likewise. A percentage is null where the mean size is within the margin. Agreement between methods doesn't show that they're right.", "quantities": [{"quantity": "the barrier to the ligand's uptake, from the lowest earlier minimum, in eV", "methods_and_checks": [{"for": ["Ir on Ir(111)", "Mo on Mo(110)", "Nb on Nb(110)", "Pt on Pt(111)", "Re on Re(0001)", "Ru on Ru(0001)", "Ru on Ru(10-10)", "Ru on RuAl(110)", "Ta on Ta(110)", "W on W(110)"], "about": "Plane-wave PAW DFT on slabs in the DFT code, with no zero-point terms. A learned potential proposed the structures, r²SCAN+rVV10 converged them, and any other method is a single point on those. This sort of step hasn't been checked against measurements. In a related check of 14 measured bonds of H, O, Cl and I atoms to metals, r²SCAN+rVV10 overbound by a mean 12% (28% in the four with a halogen), where RPBE erred by 5%. RPBE has no dispersion term, so can put a state that dispersion binds, as it does a large adsorbed molecule, far too high. The methods' agreement is therefore also counted without it. Each member's path starts from just one arrangement. So a difference of several tenths of an eV, or as much as a barrier itself, may only reflect the side from which the ligand comes, or a missed path."}, {"for": ["Ti on Ti(0001)"], "about": "Plane-wave PAW DFT on slabs in the DFT code, with no zero-point terms. A learned potential proposed the structures, r²SCAN+rVV10 converged them, and any other method is a single point on those. This sort of step hasn't been checked against measurements. In a related check of 14 measured bonds of H, O, Cl and I atoms to metals, r²SCAN+rVV10 overbound by a mean 12% (28% in the four with a halogen), where RPBE erred by 5%. The methods' agreement is therefore also counted without them. Each member's path starts from just one arrangement. So a difference of several tenths of an eV, or as much as a barrier itself, may only reflect the side from which the ligand comes, or a missed path."}], "members": [{"member": "Ir on Ir(111)", "note": "Its own record lists a doubt. Its path ends 0.53 eV above the lowest adsorbed product found.", "r²SCAN+rVV10": 0.49, "rev-vdW-DF2": 0.49, "RPBE": 0.6}, {"member": "Mo on Mo(110)", "note": "Its own record lists a doubt. Its path ends 0.46 eV above the lowest adsorbed product found.", "r²SCAN+rVV10": 0.23, "rev-vdW-DF2": 0.17, "RPBE": 0.26}, {"member": "Nb on Nb(110)", "note": "Its own record lists a doubt. One of its adsorbed product's ligands still sits in a hollow of the terrace. The barrier's saddle is that of the approach across the terrace, with the new bond's atoms still 4.0 Å apart.", "r²SCAN+rVV10": 0.33, "rev-vdW-DF2": 0.26, "RPBE": 0.18}, {"member": "Pt on Pt(111)", "note": "Its own record lists a doubt. The barrier counts from before a move of 1.6 Å to the path's start, whose own saddle wasn't located. Its path ends 0.17 eV above the lowest adsorbed product found. ", "r²SCAN+rVV10": 0.56, "rev-vdW-DF2": 0.51, "RPBE": 0.66}, {"member": "Re on Re(0001)", "note": "Its own record lists a doubt. It counts from a form of the surface 0.57 eV below the prepared one.", "r²SCAN+rVV10": 0.64, "rev-vdW-DF2": 0.5, "RPBE": 0.43}, {"member": "Ru on Ru(0001)", "note": "Its own record lists a doubt. At the barrier's saddle another adsorbed Cl moves most.", "r²SCAN+rVV10": 0.0, "rev-vdW-DF2": 0.0, "RPBE": 0.0}, {"member": "Ru on Ru(10-10)", "note": "Its own record lists a doubt.", "r²SCAN+rVV10": 0.51, "rev-vdW-DF2": 0.49, "RPBE": 0.48}, {"member": "Ru on RuAl(110)", "note": "Its own record lists a doubt. Its saddle is very loose, or another motion's. Its path ends 0.34 eV above the lowest adsorbed product found.", "r²SCAN+rVV10": 0.1, "rev-vdW-DF2": 0.18, "RPBE": 0.35}, {"member": "Ta on Ta(110)", "note": "Its own record lists a doubt. One of its adsorbed product's ligands still sits in a hollow of the terrace. The barrier's saddle is that of the approach across the terrace, with the new bond's atoms still 4.0 Å apart. The new bond forms over another saddle than the barrier's, which r²SCAN+rVV10 puts at +0.47 eV from the surface before the step.", "r²SCAN+rVV10": 0.55, "rev-vdW-DF2": 0.47, "RPBE": 0.48}, {"member": "Ti on Ti(0001)", "note": "Its own record lists a doubt. One of its adsorbed product's ligands still sits in a hollow of the terrace.", "r²SCAN+rVV10": 0.43, "rev-vdW-DF2": 0.45, "RPBE": 0.51}, {"member": "W on W(110)", "note": "Its own record lists a doubt. Its path ends 0.36 eV above the lowest adsorbed product found.", "r²SCAN+rVV10": 0.49, "rev-vdW-DF2": 0.52, "RPBE": 0.56}], "agreement": {"margin": 0.03, "rev-vdW-DF2 against r²SCAN+rVV10": {"on_each_member's_sign": {"agree": 10, "disagree": 0, "too_close_to_tell": 1}, "on_each_pair's_order": {"agree": 38, "disagree": 1, "too_close_to_tell": 16}, "mean_difference": -0.0264, "mean_absolute_difference_as_percent_of_the_mean_size": 12.7, "mean_absolute_difference_in_changes_between_members_as_percent_of_their_mean_size": 30.8}, "RPBE against r²SCAN+rVV10": {"on_each_member's_sign": {"agree": 10, "disagree": 0, "too_close_to_tell": 1}, "on_each_pair's_order": {"agree": 37, "disagree": 11, "too_close_to_tell": 7}, "mean_difference": 0.0164, "mean_absolute_difference_as_percent_of_the_mean_size": 25.4, "mean_absolute_difference_in_changes_between_members_as_percent_of_their_mean_size": 64.5}}}, {"quantity": "the reaction energy of the ligand's uptake, to the lowest adsorbed product found, in eV", "methods_and_checks": [{"for": ["Ir on Ir(111)", "Mo on Mo(110)", "Nb on Nb(110)", "Pt on Pt(111)", "Re on Re(0001)", "Ru on Ru(0001)", "Ru on Ru(10-10)", "Ru on RuAl(110)", "Ta on Ta(110)", "W on W(110)"], "about": "Plane-wave PAW DFT on slabs in the DFT code, with no zero-point terms. A learned potential proposed the structures, r²SCAN+rVV10 converged them, and any other method is a single point on those. This sort of step hasn't been checked against measurements. In a related check of 14 measured bonds of H, O, Cl and I atoms to metals, r²SCAN+rVV10 overbound by a mean 12% (28% in the four with a halogen), where RPBE erred by 5%. RPBE has no dispersion term, so can put a state that dispersion binds, as it does a large adsorbed molecule, far too high. The methods' agreement is therefore also counted without it."}, {"for": ["Ti on Ti(0001)"], "about": "Plane-wave PAW DFT on slabs in the DFT code, with no zero-point terms. A learned potential proposed the structures, r²SCAN+rVV10 converged them, and any other method is a single point on those. This sort of step hasn't been checked against measurements. In a related check of 14 measured bonds of H, O, Cl and I atoms to metals, r²SCAN+rVV10 overbound by a mean 12% (28% in the four with a halogen), where RPBE erred by 5%. The methods' agreement is therefore also counted without them."}], "members": [{"member": "Ir on Ir(111)", "note": "Its own record lists a doubt.", "r²SCAN+rVV10": -0.08, "rev-vdW-DF2": -0.01, "RPBE": 0.3}, {"member": "Mo on Mo(110)", "note": "Its own record lists a doubt.", "r²SCAN+rVV10": -0.77, "rev-vdW-DF2": -0.6, "RPBE": -0.8}, {"member": "Nb on Nb(110)", "note": "Its own record lists a doubt. One of its adsorbed product's ligands still sits in a hollow of the terrace.", "r²SCAN+rVV10": -0.02, "rev-vdW-DF2": 0.0, "RPBE": -0.04}, {"member": "Pt on Pt(111)", "note": "Its own record lists a doubt.", "r²SCAN+rVV10": -0.05, "rev-vdW-DF2": -0.02, "RPBE": 0.38}, {"member": "Re on Re(0001)", "note": "Its own record lists a doubt. It counts from a form of the surface 0.57 eV below the prepared one.", "r²SCAN+rVV10": 0.11, "rev-vdW-DF2": 0.07, "RPBE": 0.05}, {"member": "Ru on Ru(0001)", "note": "Its own record lists a doubt.", "r²SCAN+rVV10": -0.48, "rev-vdW-DF2": -0.41, "RPBE": -0.36}, {"member": "Ru on Ru(10-10)", "note": "Its own record lists a doubt.", "r²SCAN+rVV10": 0.11, "rev-vdW-DF2": 0.11, "RPBE": 0.31}, {"member": "Ru on RuAl(110)", "note": "Its own record lists a doubt.", "r²SCAN+rVV10": -0.51, "rev-vdW-DF2": -0.59, "RPBE": -0.25}, {"member": "Ta on Ta(110)", "note": "Its own record lists a doubt. One of its adsorbed product's ligands still sits in a hollow of the terrace.", "r²SCAN+rVV10": 0.34, "rev-vdW-DF2": 0.2, "RPBE": 0.04}, {"member": "Ti on Ti(0001)", "note": "Its own record lists a doubt. One of its adsorbed product's ligands still sits in a hollow of the terrace.", "r²SCAN+rVV10": 0.28, "rev-vdW-DF2": 0.43}, {"member": "W on W(110)", "note": "Its own record lists a doubt.", "r²SCAN+rVV10": -0.11, "rev-vdW-DF2": -0.07, "RPBE": -0.01}]}, {"quantity": "the desorption energy of the lowest adsorbed product found, in eV", "methods_and_checks": [{"for": ["Ir on Ir(111)", "Mo on Mo(110)", "Nb on Nb(110)", "Pt on Pt(111)", "Re on Re(0001)", "Ru on Ru(0001)", "Ru on Ru(10-10)", "Ru on RuAl(110)", "Ta on Ta(110)", "W on W(110)"], "about": "Plane-wave PAW DFT on slabs in the DFT code, with no zero-point terms. A learned potential proposed the structures, r²SCAN+rVV10 converged them, and any other method is a single point on those. This sort of step hasn't been checked against measurements. In a related check of 14 measured bonds of H, O, Cl and I atoms to metals, r²SCAN+rVV10 overbound by a mean 12% (28% in the four with a halogen), where RPBE erred by 5%. RPBE has no dispersion term, so can put a state that dispersion binds, as it does a large adsorbed molecule, far too high. The methods' agreement is therefore also counted without it."}, {"for": ["Ti on Ti(0001)"], "about": "Plane-wave PAW DFT on slabs in the DFT code, with no zero-point terms. A learned potential proposed the structures, r²SCAN+rVV10 converged them, and any other method is a single point on those. This sort of step hasn't been checked against measurements. In a related check of 14 measured bonds of H, O, Cl and I atoms to metals, r²SCAN+rVV10 overbound by a mean 12% (28% in the four with a halogen), where RPBE erred by 5%. The methods' agreement is therefore also counted without them."}], "members": [{"member": "Ir on Ir(111)", "note": "Its own record lists a doubt.", "r²SCAN+rVV10": 4.6, "rev-vdW-DF2": 4.21, "RPBE": 1.57}, {"member": "Mo on Mo(110)", "note": "Its own record lists a doubt.", "r²SCAN+rVV10": 5.49, "rev-vdW-DF2": 5.21, "RPBE": 2.9}, {"member": "Nb on Nb(110)", "note": "Its own record lists a doubt. One of its adsorbed product's ligands still sits in a hollow of the terrace.", "r²SCAN+rVV10": 5.52, "rev-vdW-DF2": 4.89, "RPBE": 2.4}, {"member": "Pt on Pt(111)", "note": "Its own record lists a doubt.", "r²SCAN+rVV10": 4.5, "rev-vdW-DF2": 3.91, "RPBE": 1.36}, {"member": "Re on Re(0001)", "note": "Its own record lists a doubt.", "r²SCAN+rVV10": 5.1, "rev-vdW-DF2": 4.84, "RPBE": 2.6}, {"member": "Ru on Ru(0001)", "note": "Its own record lists a doubt.", "r²SCAN+rVV10": 5.0, "rev-vdW-DF2": 4.91, "RPBE": 2.4}, {"member": "Ru on Ru(10-10)", "note": "Its own record lists a doubt.", "r²SCAN+rVV10": 5.66, "rev-vdW-DF2": 5.51, "RPBE": 2.29}, {"member": "Ru on RuAl(110)", "note": "Its own record lists a doubt.", "r²SCAN+rVV10": 5.69, "rev-vdW-DF2": 5.32, "RPBE": 2.7}, {"member": "Ta on Ta(110)", "note": "Its own record lists a doubt. One of its adsorbed product's ligands still sits in a hollow of the terrace.", "r²SCAN+rVV10": 4.53, "rev-vdW-DF2": 4.15, "RPBE": 1.97}, {"member": "Ti on Ti(0001)", "note": "Its own record lists a doubt. One of its adsorbed product's ligands still sits in a hollow of the terrace.", "r²SCAN+rVV10": 5.18, "rev-vdW-DF2": 5.04, "RPBE": 2.67}, {"member": "W on W(110)", "note": "Its own record lists a doubt.", "r²SCAN+rVV10": 5.37, "rev-vdW-DF2": 5.23, "RPBE": 2.92}], "agreement": {"margin": 0.03, "rev-vdW-DF2 against r²SCAN+rVV10": {"on_each_member's_sign": {"agree": 11, "disagree": 0}, "on_each_pair's_order": {"agree": 47, "disagree": 3, "too_close_to_tell": 5}, "mean_difference": -0.311, "mean_absolute_difference_as_percent_of_the_mean_size": 6.0, "mean_absolute_difference_in_changes_between_members_as_percent_of_their_mean_size": 40.2}, "RPBE against r²SCAN+rVV10": {"on_each_member's_sign": {"agree": 11, "disagree": 0}, "on_each_pair's_order": {"agree": 37, "disagree": 12, "too_close_to_tell": 6}, "mean_difference": -2.81, "mean_absolute_difference_as_percent_of_the_mean_size": 54.5, "mean_absolute_difference_in_changes_between_members_as_percent_of_their_mean_size": 71.3}}}, {"quantity": "the reaction energy, to the product in the gas, in eV", "methods_and_checks": [{"for": ["Ir on Ir(111)", "Mo on Mo(110)", "Nb on Nb(110)", "Pt on Pt(111)", "Re on Re(0001)", "Ru on Ru(0001)", "Ru on Ru(10-10)", "Ru on RuAl(110)", "Ta on Ta(110)", "W on W(110)"], "about": "Plane-wave PAW DFT on slabs in the DFT code, with no zero-point terms. A learned potential proposed the structures, r²SCAN+rVV10 converged them, and any other method is a single point on those. This sort of step hasn't been checked against measurements. In a related check of 14 measured bonds of H, O, Cl and I atoms to metals, r²SCAN+rVV10 overbound by a mean 12% (28% in the four with a halogen), where RPBE erred by 5%. RPBE has no dispersion term, so can put a state that dispersion binds, as it does a large adsorbed molecule, far too high. The methods' agreement is therefore also counted without it."}, {"for": ["Ti on Ti(0001)"], "about": "Plane-wave PAW DFT on slabs in the DFT code, with no zero-point terms. A learned potential proposed the structures, r²SCAN+rVV10 converged them, and any other method is a single point on those. This sort of step hasn't been checked against measurements. In a related check of 14 measured bonds of H, O, Cl and I atoms to metals, r²SCAN+rVV10 overbound by a mean 12% (28% in the four with a halogen), where RPBE erred by 5%. The methods' agreement is therefore also counted without them."}], "members": [{"member": "Ir on Ir(111)", "note": "Its own record lists a doubt.", "r²SCAN+rVV10": 4.52, "rev-vdW-DF2": 4.2, "RPBE": 1.87}, {"member": "Mo on Mo(110)", "note": "Its own record lists a doubt.", "r²SCAN+rVV10": 4.71, "rev-vdW-DF2": 4.61, "RPBE": 2.1}, {"member": "Nb on Nb(110)", "note": "Its own record lists a doubt. One of its adsorbed product's ligands still sits in a hollow of the terrace.", "r²SCAN+rVV10": 5.5, "rev-vdW-DF2": 4.89, "RPBE": 2.37}, {"member": "Pt on Pt(111)", "note": "Its own record lists a doubt.", "r²SCAN+rVV10": 4.45, "rev-vdW-DF2": 3.88, "RPBE": 1.73}, {"member": "Re on Re(0001)", "note": "Its own record lists a doubt. It counts from a form of the surface 0.57 eV below the prepared one.", "r²SCAN+rVV10": 5.21, "rev-vdW-DF2": 4.91, "RPBE": 2.65}, {"member": "Ru on Ru(0001)", "note": "Its own record lists a doubt.", "r²SCAN+rVV10": 4.52, "rev-vdW-DF2": 4.5, "RPBE": 2.04}, {"member": "Ru on Ru(10-10)", "note": "Its own record lists a doubt.", "r²SCAN+rVV10": 5.77, "rev-vdW-DF2": 5.63, "RPBE": 2.6}, {"member": "Ru on RuAl(110)", "note": "Its own record lists a doubt.", "r²SCAN+rVV10": 5.18, "rev-vdW-DF2": 4.73, "RPBE": 2.45}, {"member": "Ta on Ta(110)", "note": "Its own record lists a doubt. One of its adsorbed product's ligands still sits in a hollow of the terrace.", "r²SCAN+rVV10": 4.87, "rev-vdW-DF2": 4.35, "RPBE": 2.01}, {"member": "Ti on Ti(0001)", "note": "Its own record lists a doubt. One of its adsorbed product's ligands still sits in a hollow of the terrace.", "r²SCAN+rVV10": 5.46, "rev-vdW-DF2": 5.46, "RPBE": 3.21}, {"member": "W on W(110)", "note": "Its own record lists a doubt.", "r²SCAN+rVV10": 5.26, "rev-vdW-DF2": 5.16, "RPBE": 2.9}], "agreement": {"margin": 0.03, "rev-vdW-DF2 against r²SCAN+rVV10": {"on_each_member's_sign": {"agree": 11, "disagree": 0}, "on_each_pair's_order": {"agree": 48, "disagree": 4, "too_close_to_tell": 3}, "mean_difference": -0.285, "mean_absolute_difference_as_percent_of_the_mean_size": 5.6, "mean_absolute_difference_in_changes_between_members_as_percent_of_their_mean_size": 50.0}, "RPBE against r²SCAN+rVV10": {"on_each_member's_sign": {"agree": 11, "disagree": 0}, "on_each_pair's_order": {"agree": 44, "disagree": 8, "too_close_to_tell": 3}, "mean_difference": -2.68, "mean_absolute_difference_as_percent_of_the_mean_size": 53.2, "mean_absolute_difference_in_changes_between_members_as_percent_of_their_mean_size": 62.7}}}]}